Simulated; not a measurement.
{"formula": "La3Sb2S", "space_group": "Fddd", "property": "relaxed structure and formation energy", "method": {"name": "r²SCAN+rVV10", "program": "dft"}, "notes": ["A learned potential took the relaxation's first steps, and DFT finished it. No distortion of lower symmetry was looked for, except any that an order of spins or orbitals brings, so the crystal may be unstable against one.", "The values with spin–orbit coupling rest on a further run, with no atom moved. All the others leave it out.", "The hull is built from a list of measured and predicted phases of these elements, in the same method. Most of those were relaxed by a learned potential and then loosely by DFT, which in a few left the potential's cell as it was.", "The states at the Fermi level are averaged over about 0.1 eV.", "A label such as La1 counts that element's sites, in the structure's order.", "The formation energy is relative to double hcp La, rhombohedral Sb and orthorhombic S₈.", "Our list of phases has no other structure of this formula, so none was compared."], "structure": {"origin_choice": 2, "cell": {"a": 8.934, "b": 12.644, "c": 26.789}, "sites": [["La", "16e", 0.3607, 0.125, 0.125], ["La", "32h", 0.1188, 0.3696, 0.2109], ["Sb", "16g", 0.125, 0.125, 0.3765], ["Sb", "16g", 0.125, 0.125, 0.5434], ["S", "16g", 0.125, 0.125, 0.0415]], "relaxed_in": "r²SCAN+rVV10", "before_relaxation": {"source": "a calculated one from the Alexandria database", "space_group": "Fddd", "origin_choice": 2, "cell": {"a": 8.95, "b": 12.687, "c": 26.865}, "sites": [["La", "16e", 0.3594, 0.125, 0.125], ["La", "32h", 0.1183, 0.3692, 0.2111], ["Sb", "16g", 0.125, 0.125, 0.3767], ["Sb", "16g", 0.125, 0.125, 0.5437], ["S", "16g", 0.125, 0.125, 0.0415]]}}, "values": {"formation_energy_eV_per_atom": -1.803, "energy_above_hull_meV_per_atom": 32, "cohesive_energy_eV_per_atom": 5.36, "band_gap_eV": 0.0, "states_at_fermi_level_per_eV_per_atom": 0.34, "unenhanced_sommerfeld_coefficient_mJ_per_K2_per_mol_of_atoms": 0.8, "density_g_per_cm3": 6.08, "volume_Å3_per_atom": 31.52, "magnetic_order": "none", "formation_energy_with_spin_orbit_eV_per_atom": -1.806, "band_gap_with_spin_orbit_eV": 0.0, "states_at_fermi_level_with_spin_orbit_per_eV_per_atom": 0.34, "dimensions_of_bonding": 3, "is_polar": false, "nearest_neighbours_Å": {"La–S": 3.07, "La–Sb": 3.16}, "neighbours": {"La1": "2 S at 3.07 Å and 4 Sb (2 at 3.16 and 2 at 3.22 Å)", "La2": "2 S at 3.07 and 3.09 Å and 4 Sb at 3.18 to 3.23 Å", "Sb1": "6 La (2 at 3.16, 2 at 3.20 and 2 at 3.22 Å) [octahedron, angles 86 to 93°]", "Sb2": "6 La (2 at 3.18, 2 at 3.22 and 2 at 3.23 Å) [octahedron, angles 87 to 94°]", "S": "6 La (4 at 3.07 and 2 at 3.09 Å) [SLa₆ octahedron]"}, "lowest_mixture_of_other_formulas": [{"formula": "LaSb", "space_group": "Fm-3m", "share_of_atoms": 0.667, "formation_energy_eV_per_atom": -1.52, "structure_is_from": "the Materials Project"}, {"formula": "LaS", "space_group": "Fm-3m", "share_of_atoms": 0.333, "formation_energy_eV_per_atom": -2.466, "structure_is_from": "the Materials Project"}], "energy_above_that_mixture_meV_per_atom": 32}, "notes_on_the_results": {"notes": ["The relaxed crystal is itself among the listed phases, one from Alexandria.", "No lower state came from starting with parallel spins."], "on_the_method": {"known_error": "On compounds with a large volume per atom in our tests, it missed measured formation enthalpies by 0.06 eV per atom and volumes by 1.7% on average. Its competing phases and elements may have used any of our builds. Put on one zero, their energies agreed within 0.13 meV per atom in nine of ten, but about one magnetic run in fifty ended in another state."}}, "run_times": {"relaxation_and_ground_state": ["The learned potential PET-MAD, first guess at the structure, which DFT may not use (24 atoms): 17 s on 4 vCPUs (AMD EPYC).", "r²SCAN+rVV10 single point, 4 runs (24 atoms): from 20 s (48 k-points, light settings) to 40 s (48 k-points, spin-polarised, light settings) on 4 vCPUs, summing to 2.1 min.", "r²SCAN+rVV10 single point (24 atoms, 48 k-points, spin-polarised, light settings): 15 s on 16 vCPUs (Intel Xeon 6975P-C).", "r²SCAN+rVV10 relaxation (24 atoms, 48 k-points, 4 steps): 27 s on 4 vCPUs (AMD EPYC 9R45).", "r²SCAN+rVV10 single point with band energies (24 atoms, 75 k-points, bands at 70 k-points): 2.3 min on 4 vCPUs (Intel Xeon 6975P-C).", "r²SCAN+rVV10 single point with density of states (24 atoms, 32 k-points, 256-point k-mesh for the density of states): 56 s on 4 vCPUs (Intel Xeon 6975P-C).", "r²SCAN+rVV10+SOC single point with density of states (24 atoms, 32 k-points, 256-point k-mesh for the density of states): 2.1 min on 16 vCPUs (AMD EPYC).", "Together these used 61 vCPU-minutes."]}}